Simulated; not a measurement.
{"formula": "C19H16O2", "space_group": "P-1", "property": "spin–orbit splittings at the band edges", "method": {"name": "r²SCAN with spin–orbit coupling", "program": "dft", "known_error": "In our tests on 11 semiconductors with no atom heavier than tellurium, r²SCAN's split-off energies were typically 5% under the measured ones (in Carrier and Wei, arXiv:cond-mat/0403409), while its gaps are usually too narrow, and its spin splittings have had only one test against measurement (Sakano et al., arXiv:1205.3005)."}, "notes": ["The bands, and so the gap, were made self-consistent with spin–orbit coupling, with no atom moved.", "The crystal has an inversion, which with time reversal keeps every level twofold, so no band's spins are split.", "Coordinates of k are in the reciprocal axes of the conventional cell.", "The remaining notes are on the crystal's structure and ground state.", "In a crystal of molecules, the gap in r²SCAN+rVV10 was typically 35 to 45% narrower than by G₀W₀ in our tests."], "structure": {"cell": {"a": 8.571, "b": 8.842, "c": 10.808, "alpha": 110.94, "beta": 100.54, "gamma": 108.73}, "sites": [["C", "2i", 0.0583, 0.2301, 0.3398], ["C", "2i", 0.0533, 0.0547, 0.8645], ["C", "2i", 0.0868, 0.1018, 0.2376], ["C", "2i", 0.1131, 0.8012, 0.6627], ["C", "2i", 0.1566, 0.3525, 0.6755], ["C", "2i", 0.2049, 0.3939, 0.4515], ["C", "2i", 0.2235, 0.0848, 0.8667], ["C", "2i", 0.2188, 0.553, 0.0956], ["C", "2i", 0.2256, 0.4897, 0.1958], ["C", "2i", 0.2531, 0.9568, 0.7659], ["C", "2i", 0.2709, 0.4231, 0.5977], ["C", "2i", 0.2714, 0.8028, 0.0247], ["C", "2i", 0.2707, 0.735, 0.1335], ["C", "2i", 0.2858, 0.2819, 0.6427], ["C", "2i", 0.284, 0.6076, 0.339], ["C", "2i", 0.2958, 0.5463, 0.4467], ["C", "2i", 0.3262, 0.8512, 0.2764], ["C", "2i", 0.333, 0.7894, 0.3777], ["C", "2i", 0.4095, 0.6067, 0.6738], ["H", "2i", 0.0193, 0.2705, 0.6144], ["H", "2i", 0.0281, 0.1519, 0.9432], ["H", "2i", 0.135, 0.7006, 0.5839], ["H", "2i", 0.1451, 0.7307, 0.9396], ["H", "2i", 0.1859, 0.4483, 0.7823], ["H", "2i", 0.2192, 0.1273, 0.2374], ["H", "2i", 0.1745, 0.459, -0.0146], ["H", "2i", 0.192, 0.3495, 0.164], ["H", "2i", 0.2394, 0.1497, 0.5571], ["H", "2i", 0.3021, 0.9449, 0.0697], ["H", "2i", 0.3325, 0.2057, 0.9482], ["H", "2i", 0.3853, 0.9772, 0.7681], ["H", "2i", 0.3664, 0.9929, 0.3094], ["H", "2i", 0.3686, 0.7834, 0.9753], ["H", "2i", 0.3765, 0.8823, 0.4879], ["H", "2i", 0.4048, 0.3256, 0.7268], ["O", "2i", 0.4203, 0.6763, 0.579], ["O", "2i", 0.5035, 0.6929, 0.7951]], "relaxed_in": "r²SCAN+rVV10", "starting_structure": "a measured one from the Crystallography Open Database"}, "values": {"r²SCAN_gap_without_the_coupling_eV": 3.17, "r²SCAN_gap_with_the_coupling_eV": 3.17, "valence_top_at": "zone-boundary point k = (0, 0.5, −0.5)", "conduction_bottom_at": "near k = (0.29, −0.58, 0.04)", "valence_spin_splitting_meV": 0, "valence_spin_splitting_coefficient_α_eV_Å": 0, "conduction_spin_splitting_meV": 0, "conduction_spin_splitting_coefficient_α_eV_Å": 0}, "ground_state": {"method": "r²SCAN+rVV10", "program": "dft", "energy_above_hull_meV_per_atom": 193, "magnetic_order": "none"}, "notes_on_the_results": {"notes": ["Without the coupling, neither edge is a threefold level that lies clear of the other bands, so no split-off energy is given.", "The remaining notes are on the crystal's structure and ground state.", "Its volume ends 7% smaller than in the measured structure from which it began. The calculation leaves out thermal and zero-point expansion."]}, "run_times": {"this_property": ["r²SCAN single point, 2 runs (74 atoms): 17 s (18 k-points) and 44 s (72 k-points) on 16 vCPUs (Intel Xeon).", "r²SCAN single point with band energies, 3 runs (74 atoms, 18 k-points): from 14 s (bands at 61 k-points) to 56 s (bands at 70 k-points) on 16 vCPUs, summing to 87 s.", "r²SCAN+SOC single point with band energies (74 atoms, 18 k-points, with a search for the band edges over many further k-points): 53 s on 16 vCPUs (Intel Xeon).", "Together these used 54 vCPU-minutes."]}}